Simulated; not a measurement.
{"formula": "Rh6Ir2Zn", "space_group": "C2/m", "property": "Bader charges", "method": {"name": "r²SCAN, with Bader's analysis of the density", "program": "our DFT code", "known_error": "In our tests on over 100 crystals, our DFT code's and VASP's mean charges of an element differed by 0.01 e in the median, and by about 0.3 e at most, in perchlorates, where our DFT code's match a calculation with all the electrons."}, "notes": ["Sites are numbered by element in the order of the structure's list, and are given only where an element's atoms differ by 0.05 e or more.", "A Bader charge is not an oxidation state: in a salt it's usually smaller, and in an alloy it also counts how the atoms share the space.", "Our own script averages the atoms' charges, and gives any maximum of the density on a bond between two like atoms of a non-metal or metalloid to those atoms.", "Electrons between the atoms, as in an electride, count as an atom's unless the density has a maximum there.", "The values leave out spin–orbit coupling."], "structure": {"cell": {"a": 8.493, "b": 3.806, "c": 8.076, "beta": 108.06}, "sites": [["Rh", "4i", 0.0016, 0, 0.3305], ["Rh", "4i", 0.3335, 0, 0.4444], ["Rh", "4i", 0.3344, 0, 0.1083], ["Ir", "4i", 0.3272, 0, 0.7739], ["Zn", "2a", 0, 0, 0]], "relaxed_in": "r²SCAN", "starting_structure": "a calculated one from the Alexandria database"}, "values": {"mean_charges_e": {"Rh": -0.02, "Ir": -0.23, "Zn": 0.56}, "charges_of_unlike_sites_e": {"Rh1": -0.01, "Rh2": 0.04, "Rh3": -0.08}, "mean_basin_volumes_Å3": {"Rh": 13.8, "Ir": 15.8, "Zn": 10.0}}, "ground_state": {"method": "r²SCAN", "program": "our DFT code", "energy_above_hull_meV_per_atom": 52, "magnetic_order": "none"}, "run_times": {"this_property": ["Our DFT code, r²SCAN single point with Bader charges (9 atoms, 768 k-points): 16 s on 16 vCPUs (AMD EPYC)."]}}